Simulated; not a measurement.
{"formula": "NaTiO2", "space_group": "C2/m", "property": "electric field gradients and quadrupole couplings", "method": {"name": "r²SCAN+U (U = 1.4 eV on Ti)", "program": "dft", "known_error": "In our tests on 74 crystals, none a known magnet or with a U, 83 quadrupole couplings lay typically 10% from the measured ones, but small ones can be far off, and in four salts with nearly degenerate d orbitals Fe's Mössbauer splittings were mostly 1.6 to 3 times too large."}, "notes": ["The gradients are for atoms at rest. Vzz is the tensor's principal value of largest size. A coupling is the size of eQVzz/h, for the isotope's tabulated quadrupole moment Q (Stone, IAEA, INDC(NDS)-0833, 2021).", "The gradients are those of the magnetic state, whose order, uneven filling of the orbitals or slight distortion can give a site a gradient or an asymmetry that the structure's symmetry forbids. Where it makes a site's atoms differ, the largest is given. An NQR line leaves out the hyperfine field of that order, which would split it.", "The remaining notes are on the crystal's structure and ground state.", "r²SCAN+U can choose the wrong magnetic order, or give one to a crystal that really has none.", "A U can give moments to a compound with one d electron that really has none, as it does the metal SrVO₃, and VO₂, whose ions really pair.", "With a U, an order of the d orbitals can distort a crystal far more than it really does."], "caution": "Some of these results are doubtful; see the notes after them.", "values": {"sites": {"Na": {"Vzz_1e21_V_per_m2": -0.86, "asymmetry": 0.22, "Vzz_axis": "at 48° to its shortest bond (to O)", "isotope": "23Na", "quadrupole_coupling_size_MHz": 2.16, "highest_NQR_line_MHz": 1.09}, "Ti": {"Vzz_1e21_V_per_m2": -4.29, "asymmetry": 0.92, "isotope": "49Ti", "quadrupole_coupling_size_MHz": 25.6, "highest_NQR_line_MHz": 4.99}, "O": {"Vzz_1e21_V_per_m2": -1.15, "asymmetry": 0.14, "isotope": "17O", "quadrupole_coupling_size_MHz": 0.715, "highest_NQR_line_MHz": 0.214}}}, "structure": {"cell": {"a": 5.327, "b": 3.124, "c": 5.58, "beta": 107.94}, "sites": [["Na", "2a", 0, 0, 0], ["Ti", "2d", 0, 0.5, 0.5], ["O", "4i", 0.2399, 0, 0.7001]], "relaxed_in": "r²SCAN+U (U = 1.4 eV on Ti)", "starting_structure": "a calculated one from the Materials Project"}, "ground_state": {"method": "r²SCAN+U", "program": "dft", "energy_above_hull_meV_per_atom": 0, "magnetic_order": "antiferromagnetic"}, "notes_on_the_results": {"notes": ["Where the asymmetry is near 1, Vzz's sign and axis say little.", "The remaining notes are on the crystal's structure and ground state.", "The crystal's structure is within 0.1 Å of space group R-3m.", "The crystal's relaxation began in space group R-3m with 4 atoms in the primitive cell, and didn't keep that symmetry.", "The electrons with a U may settle in several states, and this is the lowest that a search found in this cell."]}, "run_times": {"this_property": ["r²SCAN+U single point with electric field gradients (16 atoms, 240 k-points, spin-polarised): 24 s on 16 vCPUs (AMD EPYC)."]}}